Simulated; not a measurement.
{"formula": "FrNi(CO3)2", "space_group": "R-3", "property": "orbital make-up of the electronic states", "method": {"name": "r²SCAN+U (U = 2.4 eV on Ni), with Löwdin's projections of the states", "program": "our DFT code", "known_error": "In our tests on eleven compounds of Cr to Ni, VASP's U, which acts on other orbitals than our DFT code's, gave the d states 1 to 9 points more of the valence edge, in one made the lowest empty state another band's, and moved the d states' centre up by up to 0.4 eV and the anion's p down by up to 0.6 in the five where those were compared, while another choice of orbitals often changes a share by 10 to 60% of itself."}, "notes": ["Our DFT code projects the states on free atoms' orbitals, made orthogonal by Löwdin's method, and our own script averages over energy, so counts and shares are approximate.", "A shell's centre is the mean energy of the middle 80% of its filled states, over all its element's atoms, and its marks are the means around their 10% and 90% points. Its count includes its share of the bonds, so a formally empty shell has one too.", "What a shell has below the lowest energy that is counted, as in the 2s bands of N, O and F, is left out, so its count can be short.", "Energies are from the Fermi level, and states are counted down to −12 eV. A shell may have gaps between its marks, so its centre is a mean and needn't be a level. Weight in a distant band can pull a mark far out, and the centre too.", "The U lowers the filled states of the shell that it acts on and raises the empty ones, so these figures depend on its size.", "Densities of states are of both spins, and are converged to about 5%, except beside narrow peaks and in dips. Those at the Fermi level are averaged over about 0.1 eV, so beside a steep edge they take in its tail.", "The empty d shell of Fr isn't projected on, though those of Ca, Sr and Ba are. So the other atoms' figures take in part of that weight, and can read up to about a fifth higher than they would beside one of those three.", "The rest of the states lies in shells that aren't named, such as most elements' outer s, or in no orbital, as between the atoms. Most metals' empty p shells aren't projected on, so their neighbours' counts and shares take in part of that weight.", "The values leave out spin–orbit coupling.", "The remaining notes are on the crystal's structure and ground state.", "Nearly all the compounds of Fr from which the hull is built are copies of like elements' compounds, so a missing competing phase is likelier than usual.", "r²SCAN+U can choose the wrong magnetic order, or give one to a crystal that really has none."], "caution": "The crystal's structure or ground state is in some doubt; see the notes after the results.", "values": {"filled_shells": {"Ni 3d": {"electrons_per_atom": 8.1, "centre_eV": -2.89, "lower_mark_eV": -5.4, "upper_mark_eV": -1.2}, "C 2p": {"electrons_per_atom": 1.4, "centre_eV": -6.43, "lower_mark_eV": -7.2, "upper_mark_eV": -4.3}, "O 2p": {"electrons_per_atom": 4.8, "centre_eV": -3.59, "lower_mark_eV": -7.7, "upper_mark_eV": -0.9}}, "states_at_the_fermi_level_per_eV_per_atom": 0.2, "mean_states_per_eV_per_atom_in_ranges_from_the_fermi_level": {"−1.5 to 0 eV": 0.51, "−0.3 to 0 eV": 0.21, "0 to 0.3 eV": 0.22, "0 to 1.5 eV": 0.067}, "shares_at_the_fermi_level_percent": {"O 2p": 89, "Ni 3d": 9, "the rest": 2}, "states_at_the_fermi_level_per_eV_per_atom_of_its_element": {"Ni 3d": 0.18, "C 2p": 0.002, "O 2p": 0.29}}, "structure": {"cell": {"a": 4.808, "c": 21.534}, "sites": [["Fr", "3a", 0, 0, 0], ["Ni", "3b", 0, 0, 0.5], ["C", "6c", 0, 0, 0.2185], ["O", "18f", 0.0402, 0.2837, 0.2205]], "relaxed_in": "r²SCAN+U (U = 2.4 eV on Ni)", "starting_structure": "a guess, made by putting other elements into a known structure and scaling its cell"}, "ground_state": {"method": "r²SCAN+U", "program": "our DFT code", "energy_above_hull_meV_per_atom": 48, "magnetic_order": "ferromagnetic", "kind_of_order_is_decided_in_this_method": false}, "notes_on_the_results": {"notes": ["Within 1.5 eV of the Fermi level the density of states, per eV and atom and averaged over about 0.1 eV, is highest (1.14) at the lower end of that range. Within 1.5 eV of the Fermi level it is lowest (0.000) at the upper end of that range.", "The remaining notes are on the crystal's structure and ground state.", "The magnetic order is undecided, since the lowest states are too close to rank with confidence.", "The electrons with a U may settle in several states, and this is the lowest that a search found in this cell.", "The crystal comes out as a metal with its U, which suits insulators: a U favours moments, and an order of charges or orbitals that would open a gap can be missed."]}, "run_times": {"this_property": ["Our DFT code, r²SCAN+U single point with density of states (10 atoms, 405 k-points, 2,448-point k-mesh for the density of states, spin-polarised): 3.0 min on 16 vCPUs (Intel Xeon)."]}}